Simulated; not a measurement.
{"fragment": "Ir(MeCp)(cod)", "formula": "IrC14H19", "covered_by": "(MeCp)*, 1 in the cell, or 0.6 a nm²", "abbreviations": {"MeCp": "methylcyclopentadienyl, C6H7", "cod": "1,5-cyclooctadiene, C8H12"}, "face": "Ir(111)", "about": "Part of a network of reactions for the thermal atomic layer deposition of Ir on itself. The slab was cut from the crystal at rev-vdW-DF2's lattice (a = 3.859 Å), and is 11.1 Å thick, with its lowest 67% of atoms held. In rev-vdW-DF2's tests of this slab with Cl, CO and an adatom, a finer k-mesh than the energies' moved an energy of adsorption by up to 0.02 eV (1.0%), a wider cell (where the site was the same) by 0.05 eV (2.3%), and more held layers by 0.06 eV (2.9%), where the percentages are of those energies' mean size.", "method": "Plane-wave PAW DFT in our DFT code. rev-vdW-DF2 made the structures and vibrations, from starts that learned potentials proposed, and r²SCAN+rVV10, optB88-vdW and RPBE are single points on those structures. optB88-vdW is close kin to rev-vdW-DF2, so their agreement shows little. RPBE has no dispersion, so it binds large fragments too weakly, to the slab and to each other. A star marks what is adsorbed. Energies are electronic, with no zero-point energy unless they say so. PET-MAD ran with D3 dispersion. The slab is Ir150, with its lowest 100 atoms held, in a cell of 1.61 nm² by 32.5 Å, with a dipole correction. Its k-mesh is 2×2 shifted for structures and 3×3 shifted for energies, which are extrapolated from a Gaussian smearing of 0.2 eV. Each energy had a search for lower electronic states. rev-vdW-DF2's also tested for a magnet, and the other methods have spin only where it found one. In a bond or a structure the slab's atoms are marked (s) and the layer's (l), and z is from the slab's highest atom under the layer alone. Atoms count as bonded within 1.22 times the sum of their covalent radii plus 0.1 Å, and hollows of different stacking aren't told apart. Wavenumbers are with the slab held still, so by the reduced mass the stretch of a bond to one of its atoms is too low, by up to about half where that atom is much the lighter. The layer is held still too, so the stretch of a heavy atom's bond to one of its light atoms can be several times too low. The layer's copies are spectators, and whatever the equation names is added to them. Every structure has that same count, which stay whole on the slab but are arranged anew, and its energy is taken against the layer alone, as its own search arranged it, which needn't be the lowest way. What is added can squeeze the spectators into the rest of a small cell, which can cost more than on a wide face at this coverage. Only a metal atom that is added, bare or in a complex, may bond to spectators, and not if one of its ligands is their like. Any other bond to one counts as another species, and so as another step. Whether such a layer would form, or last at a process's temperature, isn't tested here.", "the_layer_alone_in_rev-vdW-DF2": {"copies_by_their_bonds": {"C to 1 Ir (×5)": 1}}, "known_errors": ["Against 9 binding energies of H, O and small molecules on Ru, Rh and Ir, derived from measurements, the mean absolute error was 0.33 eV (29% of the mean size) in rev-vdW-DF2, 0.49 (43%) in r²SCAN+rVV10, 0.33 (29%) in optB88-vdW and 0.29 (25%) in RPBE. In rev-vdW-DF2, all of them were too strong. RPBE's error is mostly that of NH₃ and two alkanes, which it binds too weakly or not at all. In rev-vdW-DF2, 7 differences between them of over 0.2 eV (0.61 on average) were 25% off, and 100% had the right sign. So rev-vdW-DF2 missed our pass mark (0.2 eV and 25%, with differences under 50% off and 85% right in sign). Trends between faces are barely tested. No measured case had a halogen, a precursor or a large ligand, or was on Mo or a compound.", "In all 26 whole reactions that were checked against tabulated enthalpies (of metal halides, carbonyls and RuO₄), all four methods put the way from the gaseous precursor to the film too far uphill, by a mean 1.6 to 1.9 eV a molecule (47% to 57% of the mean size). Their spread doesn't show this error, and how it's shared among the steps is unknown.", "That check is of clean faces. Among spectators only two values were checked, water's binding among O on Ru and CO's barrier to burning among O on Rh (with 0.44 of a layer, against the measured 0.5), and the mean absolute error was 0.18 eV (20% of the mean size) in rev-vdW-DF2, 0.33 (37%) in r²SCAN+rVV10, 0.18 (21%) in optB88-vdW and 0.27 (30%) in RPBE. These are too few for a pass.", "A lower arrangement may exist. A fragment that is no step's reactant has seldom had such a start.", "Of 161 random states and tops on covered faces, a search twice as long from another seed found one lower by over 0.1 eV for 29 (18%), by 1.12 eV at most, and only a higher one for 25. It found one for 1 of the 2 that had none.", "In 14 random cases with no spin in the narrower cells, VASP's r²SCAN+rVV10 gave the saddles' heights over their two ends within 0.008 eV of this program's on average (1.0% of their mean size), and 0.04 eV at worst."], "search": "The learned potential PET-MAD relaxed 56 starts, and then 32 changes to the lowest. The starts brought the free molecule down onto the layer or into a hole in it, or took its poses from the clean face, so a lower form may lie behind a barrier. Another learned potential relaxed the lowest again. DFT relaxed 4 of the proposed structures.", "reaction": "Ir(MeCp)(cod)(g) → Ir(MeCp)(cod)*", "its_energy_eV": {"covered": {"rev-vdW-DF2": -1.16, "r²SCAN+rVV10": -1.46, "optB88-vdW": -1.36, "RPBE": 0.51, "range": "1.97 eV, 176% of their mean size (0.30 eV without RPBE)", "signs": "differ, but only by RPBE's"}, "clean": {"rev-vdW-DF2": -1.29, "r²SCAN+rVV10": -1.65, "optB88-vdW": -1.37, "RPBE": 0.44}}, "rise_from_the_clean_face_eV": {"rev-vdW-DF2": 0.14, "r²SCAN+rVV10": 0.19, "optB88-vdW": 0.01, "RPBE": 0.06, "range": "0.18 eV, of values near zero (0.18 eV without RPBE)", "signs": "too near zero to tell"}, "in_rev-vdW-DF2": {"bonded": "no bond to the slab", "bonded_on_the_clean_face": "C to 1 Ir", "bonds_to_the_slab_Å": "none, and the nearest contact is 2.11 Å", "own_bonds_Å": {"Ir1–C6": 2.31, "C2–C6": 1.49, "Ir1–C7": 2.22, "C6–C7": 1.45, "Ir1–C9": 2.24, "C7–C9": 1.44, "Ir1–C11": 2.23, "C9–C11": 1.43, "Ir1–C13": 2.29, "C6–C13": 1.42, "C11–C13": 1.44, "Ir1–C15": 2.11, "Ir1–C17": 2.11, "C15–C17": 1.44, "C17–C19": 1.51, "C19–C22": 1.54, "Ir1–C25": 2.13, "C22–C25": 1.53, "Ir1–C27": 2.12, "C25–C27": 1.44, "C27–C29": 1.52, "C15–C32": 1.52, "C29–C32": 1.54}, "bader_charge_e": 0.13, "bader_charges_e": {"Ir1": 0.56, "C2": 0.04, "C6": -0.06, "C7": -0.13, "C9": -0.09, "C11": -0.11, "C13": -0.1, "C15": -0.12, "C17": -0.1, "C19": 0.05, "C22": 0.05, "C25": -0.1, "C27": -0.08, "C29": 0.06, "C32": 0.04}, "work_function_eV": {"the_layer_alone": 4.93, "with_it": 4.33}, "wavenumbers_cm-1": "20 30 34 38 51 61 87 88 130 151 167 177 186 258 274 302 304 327 346 356 393 418 487 505 533 571 585 608 617 684 694 769 781 794 804 813 823 832 850 859 873 876 887 909 911 952 959 977 981 989 1002 1010 1022 1037 1052 1066 1102 1136 1159 1178 1201 1207 1209 1213 1252 1274 1285 1301 1307 1322 1337 1347 1361 1368 1381 1403 1410 1418 1424 1427 1429 1456 1463 2469 2806 2831 2875 2889 2917 2936 2941 2947 2962 2964 2979 2999 3010 3019 3051 3127 3138 3149", "to_the_nearest_spectators_Å": ["H3–H(l) 2.67"], "structure_Å": "Ir1 0.00 0.00 4.35; C2 2.71 -1.96 3.67; H3 3.03 -3.01 3.57; H4 3.42 -1.44 4.32; H5 2.77 -1.52 2.66; C6 1.32 -1.89 4.21; C7 0.10 -2.03 3.44; H8 0.05 -2.20 2.37; C9 -1.03 -1.99 4.34; H10 -2.07 -2.13 4.07; C11 -0.50 -1.75 5.65; H12 -1.08 -1.65 6.57; C13 0.93 -1.71 5.57; H14 1.62 -1.55 6.40; C15 -0.44 1.30 2.76; H16 -0.86 0.65 1.92; C17 0.98 1.25 2.96; H18 1.56 0.64 2.24; C19 1.77 2.38 3.59; H20 1.89 3.22 2.87; H21 2.79 2.01 3.79; C22 1.12 2.85 4.90; H23 0.45 3.70 4.73; H24 1.90 3.21 5.59; C25 0.34 1.71 5.58; H26 0.75 1.41 6.55; C27 -1.07 1.51 5.40; H28 -1.62 1.09 6.25; C29 -1.93 2.36 4.48; H30 -2.13 3.35 4.93; H31 -2.91 1.86 4.38; C32 -1.30 2.51 3.09; H33 -0.71 3.43 3.00; H34 -2.10 2.61 2.32; H(l) 1.42 -4.99 2.77"}, "notes": ["Ir(MeCp)(cod)* is bound differently on the clean face (C to 1 Ir), so the two faces' values are of unlike states."], "run_times": ["a search for a fragment's layers with the learned potential PET-MAD (241 atoms): 2,875 s on 16 vCPUs (AMD EPYC).", "anneals by molecular dynamics, and relaxations with a learned potential, and not DFT (163 atoms): 93 s on one shared H100.", "relaxations with a learned potential, and not DFT, 2 runs (163 to 197 atoms): 2 s each on one shared H100.", "rev-vdW-DF2 relaxation of a slab in our DFT code, 9 runs (163 to 197 atoms): 213 to 3,597 s each on 16 vCPUs (AMD EPYC, Intel Xeon).", "a run of our DFT code that needed more memory, 3 runs (163 to 197 atoms): 250 to 1,030 s each on 16 vCPUs (AMD EPYC, Intel Xeon).", "rev-vdW-DF2 single point on a slab in our DFT code, with a search for lower electronic states, 3 runs (163 to 197 atoms): 730 to 1,215 s each on 32 vCPUs (AMD EPYC, Intel Xeon).", "a search for a fragment's poses with the learned potential PET-MAD (184 atoms): 1,918 s on 16 vCPUs (AMD EPYC).", "a search for a fragment's poses among spectators with the learned potential PET-MAD (197 atoms): 756 s on 16 vCPUs (AMD EPYC).", "r²SCAN+rVV10 single point on a slab in our DFT code, with a search for lower electronic states, 2 runs (163 to 197 atoms): 1,679 to 2,428 s each on 16 vCPUs (Intel Xeon).", "optB88-vdW single point on a slab in our DFT code, with a search for lower electronic states, 2 runs (163 to 197 atoms): 292 to 979 s each on 16 vCPUs (AMD EPYC, Intel Xeon).", "RPBE single point on a slab in our DFT code, with a search for lower electronic states, 2 runs (163 to 197 atoms): 172 to 235 s each on 16 vCPUs (AMD EPYC).", "rev-vdW-DF2 single point on a slab in our DFT code, with a search for lower electronic states (163 atoms): 191 s on 16 vCPUs (Intel Xeon).", "rev-vdW-DF2 force constants of an adsorbate by finite differences in our DFT code, 6 runs (197 atoms): 1,807 to 8,450 s each on 16 vCPUs (AMD EPYC, Intel Xeon)."]}